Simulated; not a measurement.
{"formula": "Li4BiSc3S8", "space_group": "R-3m", "property": "electric field gradients and quadrupole couplings", "method": {"name": "r²SCAN", "program": "dft", "known_error": "In our tests on 74 crystals, 83 quadrupole couplings of various elements lay typically 10% from the measured ones, and within 25% four times in five, though small ones can be far off."}, "notes": ["The gradients are for atoms at rest. Vzz is the tensor's principal value of largest size. A coupling is the size of eQVzz/h, for the isotope's tabulated quadrupole moment Q (Stone, IAEA, INDC(NDS)-0833, 2021, and for Bi arXiv:2503.19488). A site's number counts its element's sites in the structure's order. The gradients are calculated with harder PAW data than usual, which can change the gradients at elements other than Bi by about a tenth.", "Spin–orbit coupling is left out, which can move the gradients at and beside Bi. In our tests it moved some heavy elements' by next to nothing, and Bi's in Bi₂Se₃ by over half."], "caution": "The crystal's structure or ground state is in some doubt; see the notes after the results.", "structure": {"cell": {"a": 7.554, "c": 18.369}, "sites": [["Li", "3a", 0, 0, 0], ["Li", "9e", 0.5, 0, 0], ["Bi", "3b", 0, 0, 0.5], ["Sc", "9d", 0.5, 0, 0.5], ["S", "6c", 0, 0, 0.2457], ["S", "18h", 0.1581, 0.8419, 0.0849]], "relaxed_in": "r²SCAN", "starting_structure": "a calculated one from the Alexandria database"}, "values": {"sites": {"Li1": {"Vzz_1e21_V_per_m2": 0.0}, "Li2": {"Vzz_1e21_V_per_m2": 0.02, "asymmetry": 0.09, "isotope": "7Li", "quadrupole_coupling_size_MHz": 0.019, "highest_NQR_line_MHz": 0.009}, "Bi": {"Vzz_1e21_V_per_m2": -2.52, "asymmetry": 0.0, "Vzz_axis": "along c", "isotope": "209Bi", "quadrupole_coupling_size_MHz": 25.7, "highest_NQR_line_MHz": 4.28}, "Sc": {"Vzz_1e21_V_per_m2": -0.6, "asymmetry": 0.66, "isotope": "45Sc", "quadrupole_coupling_size_MHz": 3.18, "highest_NQR_line_MHz": 0.651}, "S1": {"Vzz_1e21_V_per_m2": -0.95, "asymmetry": 0.0, "isotope": "33S", "quadrupole_coupling_size_MHz": 1.59, "highest_NQR_line_MHz": 0.795}, "S2": {"Vzz_1e21_V_per_m2": 3.64, "asymmetry": 0.23, "isotope": "33S", "quadrupole_coupling_size_MHz": 6.11, "highest_NQR_line_MHz": 3.08}}}, "ground_state": {"method": "r²SCAN", "program": "dft", "energy_above_hull_meV_per_atom": 21, "magnetic_order": "none"}, "notes_on_the_results": {"notes": ["By Löwdin's projections, Bi's p orbital along the axis of Vzz holds 0.72 electrons, and the two across it 0.71 each on average. These counts move charge from anions to cations, so they compare only between sites with like neighbours, and to about 0.03 electron. In our tests an imbalance of under 0.2 electron followed the gradient poorly.", "At Li1, Vzz is under 0.005 in size, and is counted as zero.", "The remaining notes are on the crystal's structure and ground state.", "Spin–orbit coupling narrows the gap in r²SCAN little, if at all. In our tests on such compounds of Pb, Bi or Po, that gap was typically 20 to 30% narrower than HSE06's, which may itself be too wide."]}, "run_times": {"this_property": ["r²SCAN single point with electric field gradients (16 atoms, 5×5×5 k-mesh, 800 eV cutoff): 41 s on 4 vCPUs (Intel Xeon).", "r²SCAN single point (16 atoms, 5×5×5 k-mesh): 24 s on 4 vCPUs (Intel Xeon).", "Together these used 4.3 vCPU-minutes."]}}